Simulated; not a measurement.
{"formula": "PdPtAuSn", "space_group": "I-4m2", "property": "relaxed structure and formation energy", "method": {"name": "r²SCAN", "program": "our DFT code", "known_error": "On alloys and other crystals with few anions or none in our tests, it missed measured formation enthalpies by 0.05 eV per atom and volumes by 1.5% on average. Its competing phases and elements may have used any of our builds. Put on one zero, their energies agreed within 0.13 meV per atom in nine of ten, but about one magnetic run in fifty ended in another state."}, "notes": ["A learned potential took the relaxation's first steps, and DFT finished it. No distortion of lower symmetry was looked for, except any that an order of spins or orbitals brings, so the crystal may be unstable against one.", "The values with spin–orbit coupling rest on a further run, with no atom moved. All the others leave it out. In our tests on six compounds, our DFT code and VASP differed by 0.01 eV per atom on average in the coupling's effect on the formation energy.", "The hull is built from a list of measured and predicted phases of these elements, in the same method. Most of those were relaxed by a learned potential and then loosely by DFT, which in a few left the potential's cell as it was.", "In our tests the cohesive energies of 22 transition metals missed by 0.4 eV per atom on average, and a compound carries its elements' errors in proportion.", "The states at the Fermi level are averaged over about 0.1 eV.", "The formation energy is relative to fcc Pd (ferromagnetic in r²SCAN, unlike the real metal; the moments lower that metal by about 10 meV per Pd atom), fcc Pt, fcc Au and grey Sn.", "Our list of phases has no other structure of this formula, so none was compared.", "r²SCAN puts grey tin, the reference for Sn, about 0.1 eV per atom too far below white tin, the metal (against the real difference in Mehl et al., arXiv:2010.07168). So a metal's formation energy can be about 0.1 eV too high for each Sn atom, as our fit to measured intermetallics also finds, with a wide scatter. That changes its energy above the hull only where elemental Sn is a competing phase."], "values": {"formation_energy_eV_per_atom": -0.295, "energy_above_hull_meV_per_atom": 99, "cohesive_energy_eV_per_atom": 4.41, "band_gap_eV": 0.0, "states_at_fermi_level_per_eV_per_atom": 0.52, "unenhanced_sommerfeld_coefficient_mJ_per_K2_per_mol_of_atoms": 1.23, "density_g_per_cm3": 15.15, "volume_Å3_per_atom": 16.91, "magnetic_order": "none", "formation_energy_with_spin_orbit_eV_per_atom": -0.279, "band_gap_with_spin_orbit_eV": 0.0, "states_at_fermi_level_with_spin_orbit_per_eV_per_atom": 0.51, "dimensions_of_bonding": 3, "is_polar": false, "nearest_neighbours_Å": {"Pd–Au": 2.85, "Pd–Sn": 2.85, "Pt–Au": 2.85}, "neighbours": {"Pd": "4 Au at 2.85 Å, 4 Sn at 2.85 Å and 4 Pt at 2.96 Å [cuboctahedron]", "Pt": "4 Au at 2.85 Å, 4 Sn at 2.85 Å and 4 Pd at 2.96 Å [cuboctahedron]", "Au": "4 Pd at 2.85 Å, 4 Pt at 2.85 Å and 4 Sn at 2.96 Å [cuboctahedron]", "Sn": "4 Pd at 2.85 Å, 4 Pt at 2.85 Å and 4 Au at 2.96 Å [cuboctahedron]"}, "lowest_mixture_of_other_formulas": [{"formula": "Pd2PtSn", "space_group": "P4/mmm", "share_of_atoms": 0.4, "formation_energy_eV_per_atom": -0.481, "structure_is_from": "Alexandria"}, {"formula": "PdAu5", "space_group": "Cmmm", "share_of_atoms": 0.3, "formation_energy_eV_per_atom": -0.064, "structure_is_from": "Alexandria"}, {"formula": "PtSn", "space_group": "P6_3/mmc", "share_of_atoms": 0.3, "formation_energy_eV_per_atom": -0.607, "structure_is_from": "the Materials Project"}], "energy_above_that_mixture_meV_per_atom": 99}, "structure": {"cell": {"a": 4.19, "c": 7.705}, "sites": [["Pd", "2a", 0, 0, 0], ["Pt", "2b", 0, 0, 0.5], ["Au", "2c", 0, 0.5, 0.25], ["Sn", "2d", 0, 0.5, 0.75]], "relaxed_in": "r²SCAN", "before_relaxation": {"source": "a calculated one from the Alexandria database", "space_group": "I-4m2", "cell": {"a": 4.263, "c": 7.659}, "sites": [["Pd", "2a", 0, 0, 0], ["Pt", "2b", 0, 0, 0.5], ["Au", "2c", 0, 0.5, 0.25], ["Sn", "2d", 0, 0.5, 0.75]]}}, "notes_on_the_results": {"notes": ["No lower state came from starting with parallel or opposed spins."]}, "run_times": {"relaxation_and_ground_state": ["The learned potential PET-MAD, first guess at the structure, which DFT may not use (4 atoms): 12 s on 4 vCPUs (AMD EPYC).", "Our DFT code, r²SCAN single point, 8 runs: from 6 s (4 atoms, 432 k-points, light settings) to 26 s (8 atoms, 216 k-points, spin-polarised, light settings) on 4 vCPUs, summing to 2.0 min.", "Our DFT code, r²SCAN single point (8 atoms, 300 k-points, spin-polarised, light settings): 17 s on 16 vCPUs (AMD EPYC).", "Our DFT code, r²SCAN relaxation (4 atoms, 600 k-points, 9 steps): 31 s on 4 vCPUs (Intel Xeon).", "Our DFT code, r²SCAN relaxation (4 atoms, 3,456 k-points, 6 steps): 15 s on 16 vCPUs (AMD EPYC).", "Our DFT code, r²SCAN single point with band energies (4 atoms, 800 k-points, bands at 301 k-points): 19 s on 4 vCPUs (AMD EPYC).", "Our DFT code, r²SCAN single point with density of states (4 atoms, 2,025 k-points): 18 s on 4 vCPUs (AMD EPYC).", "Our DFT code, r²SCAN+SOC single point with density of states (4 atoms, 2,025 k-points): 17 s on 16 vCPUs (AMD EPYC).", "Together these used 26 vCPU-minutes."]}}